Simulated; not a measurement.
{"series": "Crystals in P4/mbm with 4 Au, 2 In and 4 X in the primitive cell: Hall coefficients", "what_changes": "the element X, and at times its site or the structure's type", "about": "These values are gathered from the members' own records, and the series may have further members that aren't given here. A pair of members is compared in the methods that have both. The methods disagree on it if two put it in opposite orders, each by more than any stated margin, and it's otherwise too close to tell if one is within that margin. Signs are counted likewise. A percentage is null where the mean size is within the margin. Agreement between methods doesn't show that they're right.", "quantities": [{"quantity": "the mean weak-field Hall coefficient at 295 K, for equal mean free paths, in 1e-10 m³/C", "methods_and_checks": ["Plane-wave PAW DFT, on perfect crystals at zero pressure, some of which may really be disordered, or stable only at another pressure or temperature. The main method is r²SCAN. Every method takes the main one's 0 K lattice. The transport is semiclassical, and the scattering isn't calculated: all states are assumed to have equal paths. The mean is a third of the Hall tensor's trace, and is negative for electrons. Our Hall coefficients missed their lab check, which was fixed beforehand for equal paths. In 15 nonmagnetic compounds at room temperature, two of them silicides and none an aluminide, the main method's differed from the measured ones by a median 59%, with one sign wrong, and 5 of 14 elements' signs were wrong too. For equal times the compounds' differed by 57%, with no sign wrong. With the phonons' own scattering they differed by 39%, with no sign wrong, in the 14 that gave a value. Most of the measurements are of films or were read off figures, and three doubtful ones were left out. Other studies of three of our worst misses, which we looked for only afterwards, differ from those used by up to tenfold and lie nearer to ours, so these figures may overstate our errors up to twofold."], "members": [{"member": "Y2Au2In (P4/mbm)", "note": "In HSE06 the program warned of a possible lower state, with a gap or unpaired spins, though true metals can get that warning too. None was searched for. The mean Hall coefficient's sign depends on the scattering: r²SCAN's for equal paths is the opposite of that for equal times, and so may be wrong. In r²SCAN its bands' parts of the mean Hall coefficient for equal paths nearly cancel, so unequal scattering could change even its sign. In r²SCAN its ρλ differs 2.6-fold between directions, so a polycrystal's Hall coefficient can lie far from this mean. In LAK the Hall tensor's terms change sharply with energy, which our row of energies may not resolve, so at 295 K it may be 10% off or more.", "r²SCAN": 0.423, "PBEsol": 0.405, "LAK": 0.375, "HSE06": -0.281, "r²SCAN with spin–orbit coupling": -1.75}, {"member": "Zr2Au2In (P4/mbm)", "note": "In HSE06 the program warned of a possible lower state, with a gap or unpaired spins, though true metals can get that warning too. None was searched for. For a field along at least one axis, the Hall coefficient's sign depends on the scattering. In r²SCAN its bands' parts of the mean Hall coefficient for equal paths nearly cancel, so unequal scattering could change even its sign. In r²SCAN its ρλ differs 2.2-fold between directions, so a polycrystal's Hall coefficient can lie far from this mean.", "r²SCAN": -0.271, "PBEsol": -0.177, "LAK": -0.491, "HSE06": -1.19, "r²SCAN with spin–orbit coupling": -1.13}, {"member": "Lu2Au2In (P4/mbm)", "note": "In HSE06 the program warned of a possible lower state, with a gap or unpaired spins, though true metals can get that warning too. None was searched for. In r²SCAN its bands' parts of the mean Hall coefficient for equal paths nearly cancel, so unequal scattering could change even its sign. In r²SCAN its ρλ differs 2.9-fold between directions, so a polycrystal's Hall coefficient can lie far from this mean. In PBEsol the Hall tensor's terms change sharply with energy, which our row of energies may not resolve, so at 295 K it may be 10% off or more.", "r²SCAN": 0.769, "PBEsol": 1.24, "LAK": 0.689, "HSE06": 0.235, "r²SCAN with spin–orbit coupling": -0.081}], "agreement": {"margin": 0.05, "all methods": {"on_each_member's_sign": {"agree": 1, "disagree": 2}, "on_each_pair's_order": {"agree": 2, "disagree": 1}}, "PBEsol against r²SCAN": {"on_each_member's_sign": {"agree": 3, "disagree": 0}, "on_each_pair's_order": {"agree": 3, "disagree": 0}, "mean_difference": 0.182, "mean_absolute_difference_as_percent_of_the_mean_size": 39.8, "mean_absolute_difference_in_changes_between_members_as_percent_of_their_mean_size": 47.0}, "LAK against r²SCAN": {"on_each_member's_sign": {"agree": 3, "disagree": 0}, "on_each_pair's_order": {"agree": 3, "disagree": 0}, "mean_difference": -0.116, "mean_absolute_difference_as_percent_of_the_mean_size": 23.8, "mean_absolute_difference_in_changes_between_members_as_percent_of_their_mean_size": 16.5}, "HSE06 against r²SCAN": {"on_each_member's_sign": {"agree": 2, "disagree": 1}, "on_each_pair's_order": {"agree": 3, "disagree": 0}, "mean_difference": -0.719, "mean_absolute_difference_as_percent_of_the_mean_size": 147.4, "mean_absolute_difference_in_changes_between_members_as_percent_of_their_mean_size": 37.0}, "r²SCAN with spin–orbit coupling against r²SCAN": {"on_each_member's_sign": {"agree": 1, "disagree": 2}, "on_each_pair's_order": {"agree": 2, "disagree": 1}, "mean_difference": -1.29, "mean_absolute_difference_as_percent_of_the_mean_size": 265.3, "mean_absolute_difference_in_changes_between_members_as_percent_of_their_mean_size": 127.2}}}, {"quantity": "the mean weak-field Hall coefficient at 295 K, for equal relaxation times, in 1e-10 m³/C", "methods_and_checks": ["Plane-wave PAW DFT, on perfect crystals at zero pressure, some of which may really be disordered, or stable only at another pressure or temperature. The main method is r²SCAN. Every method takes the main one's 0 K lattice. The transport is semiclassical, and the scattering isn't calculated: all states are assumed to have equal times. The mean is a third of the Hall tensor's trace, and is negative for electrons. Our Hall coefficients missed their lab check, which was fixed beforehand for equal paths. In 15 nonmagnetic compounds at room temperature, two of them silicides and none an aluminide, the main method's differed from the measured ones by a median 59%, with one sign wrong, and 5 of 14 elements' signs were wrong too. For equal times the compounds' differed by 57%, with no sign wrong. With the phonons' own scattering they differed by 39%, with no sign wrong, in the 14 that gave a value. Most of the measurements are of films or were read off figures, and three doubtful ones were left out. Other studies of three of our worst misses, which we looked for only afterwards, differ from those used by up to tenfold and lie nearer to ours, so these figures may overstate our errors up to twofold."], "members": [{"member": "Y2Au2In (P4/mbm)", "note": "In HSE06 the program warned of a possible lower state, with a gap or unpaired spins, though true metals can get that warning too. None was searched for. The mean Hall coefficient's sign depends on the scattering: r²SCAN's for equal paths is the opposite of that for equal times, and so may be wrong. In r²SCAN its bands' parts of the mean Hall coefficient for equal paths nearly cancel, so unequal scattering could change even its sign. In r²SCAN its ρλ differs 2.6-fold between directions, so a polycrystal's Hall coefficient can lie far from this mean. In LAK the Hall tensor's terms change sharply with energy, which our row of energies may not resolve, so at 295 K it may be 10% off or more.", "r²SCAN": -1.41, "PBEsol": -1.27, "LAK": -1.28, "HSE06": -1.99, "r²SCAN with spin–orbit coupling": -2.76}, {"member": "Zr2Au2In (P4/mbm)", "note": "In HSE06 the program warned of a possible lower state, with a gap or unpaired spins, though true metals can get that warning too. None was searched for. For a field along at least one axis, the Hall coefficient's sign depends on the scattering. In r²SCAN its bands' parts of the mean Hall coefficient for equal paths nearly cancel, so unequal scattering could change even its sign. In r²SCAN its ρλ differs 2.2-fold between directions, so a polycrystal's Hall coefficient can lie far from this mean.", "r²SCAN": -4.17, "PBEsol": -5.18, "LAK": -3.81, "HSE06": -4.36, "r²SCAN with spin–orbit coupling": -5.66}, {"member": "Lu2Au2In (P4/mbm)", "note": "In HSE06 the program warned of a possible lower state, with a gap or unpaired spins, though true metals can get that warning too. None was searched for. In r²SCAN its bands' parts of the mean Hall coefficient for equal paths nearly cancel, so unequal scattering could change even its sign. In r²SCAN its ρλ differs 2.9-fold between directions, so a polycrystal's Hall coefficient can lie far from this mean. In PBEsol the Hall tensor's terms change sharply with energy, which our row of energies may not resolve, so at 295 K it may be 10% off or more.", "r²SCAN": 0.138, "PBEsol": 0.534, "LAK": 0.763, "HSE06": 0.052, "r²SCAN with spin–orbit coupling": -0.663}], "agreement": {"margin": 0.05, "all methods": {"on_each_member's_sign": {"agree": 2, "disagree": 1}, "on_each_pair's_order": {"agree": 3, "disagree": 0}}, "PBEsol against r²SCAN": {"on_each_member's_sign": {"agree": 3, "disagree": 0}, "on_each_pair's_order": {"agree": 3, "disagree": 0}, "mean_difference": -0.158, "mean_absolute_difference_as_percent_of_the_mean_size": 27.0, "mean_absolute_difference_in_changes_between_members_as_percent_of_their_mean_size": 32.6}, "LAK against r²SCAN": {"on_each_member's_sign": {"agree": 3, "disagree": 0}, "on_each_pair's_order": {"agree": 3, "disagree": 0}, "mean_difference": 0.372, "mean_absolute_difference_as_percent_of_the_mean_size": 19.5, "mean_absolute_difference_in_changes_between_members_as_percent_of_their_mean_size": 11.5}, "HSE06 against r²SCAN": {"on_each_member's_sign": {"agree": 3, "disagree": 0}, "on_each_pair's_order": {"agree": 3, "disagree": 0}, "mean_difference": -0.285, "mean_absolute_difference_as_percent_of_the_mean_size": 15.0, "mean_absolute_difference_in_changes_between_members_as_percent_of_their_mean_size": 11.5}, "r²SCAN with spin–orbit coupling against r²SCAN": {"on_each_member's_sign": {"agree": 2, "disagree": 1}, "on_each_pair's_order": {"agree": 3, "disagree": 0}, "mean_difference": -1.21, "mean_absolute_difference_as_percent_of_the_mean_size": 63.7, "mean_absolute_difference_in_changes_between_members_as_percent_of_their_mean_size": 16.0}}}, {"quantity": "the transverse magnetoresistance at 295 K, in 10 T and for a path of 10 nm, in %", "methods_and_checks": ["Plane-wave PAW DFT, on perfect crystals at zero pressure, some of which may really be disordered, or stable only at another pressure or temperature. The main method is r²SCAN. Every method takes the main one's 0 K lattice. The transport is semiclassical, and the scattering isn't calculated: all states are assumed to have equal paths. It's a mean over three axes at right angles, and has no lab check."], "members": [{"member": "Y2Au2In (P4/mbm)", "note": "In HSE06 the program warned of a possible lower state, with a gap or unpaired spins, though true metals can get that warning too. None was searched for.", "r²SCAN": 3.1, "PBEsol": 3.3, "LAK": 3.3, "HSE06": 3.2, "r²SCAN with spin–orbit coupling": 2.1}, {"member": "Zr2Au2In (P4/mbm)", "note": "In HSE06 the program warned of a possible lower state, with a gap or unpaired spins, though true metals can get that warning too. None was searched for.", "r²SCAN": 1.5, "PBEsol": 1.5, "LAK": 1.7, "HSE06": 1.6, "r²SCAN with spin–orbit coupling": 2.1}, {"member": "Lu2Au2In (P4/mbm)", "note": "In HSE06 the program warned of a possible lower state, with a gap or unpaired spins, though true metals can get that warning too. None was searched for.", "r²SCAN": 3.2, "PBEsol": 3.3, "LAK": 3.2, "HSE06": 3.0, "r²SCAN with spin–orbit coupling": 2.9}], "agreement": {"margin": 0.01, "all methods": {"on_each_member's_sign": {"agree": 3, "disagree": 0}, "on_each_pair's_order": {"agree": 1, "disagree": 1, "too_close_to_tell": 1}}, "PBEsol against r²SCAN": {"on_each_member's_sign": {"agree": 3, "disagree": 0}, "on_each_pair's_order": {"agree": 2, "disagree": 0, "too_close_to_tell": 1}, "mean_difference": 0.1, "mean_absolute_difference_as_percent_of_the_mean_size": 3.8, "mean_absolute_difference_in_changes_between_members_as_percent_of_their_mean_size": 11.8}, "LAK against r²SCAN": {"on_each_member's_sign": {"agree": 3, "disagree": 0}, "on_each_pair's_order": {"agree": 2, "disagree": 1}, "mean_difference": 0.133, "mean_absolute_difference_as_percent_of_the_mean_size": 5.1, "mean_absolute_difference_in_changes_between_members_as_percent_of_their_mean_size": 11.8}, "HSE06 against r²SCAN": {"on_each_member's_sign": {"agree": 3, "disagree": 0}, "on_each_pair's_order": {"agree": 2, "disagree": 1}, "mean_difference": 0.0, "mean_absolute_difference_as_percent_of_the_mean_size": 5.1, "mean_absolute_difference_in_changes_between_members_as_percent_of_their_mean_size": 17.6}, "r²SCAN with spin–orbit coupling against r²SCAN": {"on_each_member's_sign": {"agree": 3, "disagree": 0}, "on_each_pair's_order": {"agree": 2, "disagree": 0, "too_close_to_tell": 1}, "mean_difference": -0.233, "mean_absolute_difference_as_percent_of_the_mean_size": 24.4, "mean_absolute_difference_in_changes_between_members_as_percent_of_their_mean_size": 94.1}}}]}